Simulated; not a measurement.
{"formula": "Ba3La4O9", "space_group": "R3", "property": "quasiparticle band gap", "method": {"name": "G₀W₀ from r²SCAN with the DFT code's correction for the incomplete basis and the self-energy's off-diagonal terms, without phonons or spin–orbit coupling, but for the values that name the coupling", "program": "The DFT code, with the basis correction and the off-diagonal terms from", "known_error": "In our tests on 3 compounds of La or Th, G₀W₀ from r²SCAN with the basis correction and the off-diagonal terms missed 3 measured band gaps by 0.4 eV on average (by 7% in the median) and by 0.6 at worst, and was always too wide. Spin–orbit coupling was included in those tests."}, "notes": ["For the gap with spin–orbit coupling, each band edge is moved as the coupling moves it in r²SCAN.", "Excitons absorb light below this gap: by some tens of meV in a covalent semiconductor, by up to several tenths of an eV in an oxide, and by 1 to 4 eV where molecular ions or separate groups, such as NO₂⁻ or VO₄³⁻, hold them.", "Coordinates of k are in the reciprocal axes of the conventional cell."], "caution": "Some of these results are doubtful; see the notes after them.", "values": {"band_gap_eV": 4.68, "gap_type": "direct, or nearly so", "valence_top_at": "Γ", "conduction_bottom_at": "Γ", "least_direct_gap_eV": 4.68, "numerical_error_eV": 0.26, "quasiparticle_weight_at_valence_top": 0.76, "quasiparticle_weight_at_conduction_bottom": 0.83, "gap_between_the_same_states_in_r²SCAN_eV": 3.33, "gap_between_the_same_states_with_bare_exchange_eV": 12.4, "band_gap_with_spin_orbit_eV": 4.64, "least_direct_gap_with_spin_orbit_eV": 4.64}, "structure": {"cell": {"a": 6.364, "c": 27.08}, "sites": [["Ba", "3a", 0, 0, 0], ["Ba", "3a", 0, 0, 0.1722], ["Ba", "3a", 0, 0, 0.5729], ["La", "3a", 0, 0, 0.305], ["La", "3a", 0, 0, 0.4324], ["La", "3a", 0, 0, 0.7401], ["La", "3a", 0, 0, 0.8691], ["O", "9b", 0.0183, 0.6154, 0.0333], ["O", "9b", 0.0732, 0.3376, 0.92], ["O", "9b", 0.0776, 0.7357, 0.4791]], "relaxed_in": "r²SCAN", "starting_structure": "a calculated one from the Alexandria database"}, "ground_state": {"method": "r²SCAN", "program": "dft", "energy_above_hull_meV_per_atom": 55, "band_gap_eV": 3.33, "magnetic_order": "none"}, "notes_on_the_results": {"notes": ["Other k-points, in another valley or along a flat band, lie so near an edge in energy that whether the gap is direct is too close to tell. Taken at face value, the valence band is 0.02 eV lower at the zone-boundary point k = (0, 0.5, 1) than at Γ.", "On 25 k-points, with the screening and the empty bands cut off at 100 eV, G₀W₀'s gap is an unconverged 4.24 eV between the two states that form the edges with the basis correction, but before the bands mix. Extrapolating the mesh, from 8 and 25 points, changes that by +0.01 eV. The DFT code's own correction for the incomplete basis, taken from two further runs on that finer mesh, one without it and one with it and with the program's own choice of bands and screening cutoff, changes it by +0.57 eV. The self-energy's off-diagonal terms, which let the bands mix, are from one more run on that mesh, with more bands, and change the gap by −0.13 eV. The numerical error is about ±0.26 eV, mostly from the basis. The basis's share of that error isn't measured for this crystal, but is taken as 40% of the correction, and at least 0.25 eV. That of the mixing is taken as 1% of the gap.", "r²SCAN can mix the empty f levels of La with the d levels, which the off-diagonal terms can undo.", "The weights Z, the gaps between the same states and any remark on the bands' order are for the states before they mix.", "The compact f levels of La converge very slowly with the basis in GW, so where they form a band edge, the gap rests on the DFT code's correction for that basis, and may be off by a few tenths of an eV.", "The quasiparticle equation is linearised, but for the off-diagonal terms' effect, which is the difference between its roots with and without them. The weights Z are from the runs without the basis correction.", "The DFT code gives the quasiparticle levels and their correction for the basis, and our own scripts extrapolate them in k-points and interpolate them onto a denser mesh of k-points."]}, "run_times": {"this_property": ["G₀W₀@r²SCAN quasiparticle energies with their ground state (16 atoms, 2×2×2 k-mesh, 783 bands, 100 eV screening cutoff): 36 s on 4 vCPUs (AMD EPYC).", "G₀W₀@r²SCAN quasiparticle energies with their ground state (16 atoms, 25 k-points, 783 bands, 100 eV screening cutoff): 57 s on 16 vCPUs (AMD EPYC).", "r²SCAN single point with band energies (16 atoms, 32 k-points, bands at 4 k-points): 12 s on 4 vCPUs (Intel Xeon Platinum 8488C).", "G₀W₀@r²SCAN quasiparticle energies without the basis correction, with their ground state (16 atoms, 25 k-points, 783 bands, 100 eV screening cutoff): 2.7 min on 4 vCPUs (Intel Xeon).", "G₀W₀@r²SCAN quasiparticle energies with the basis correction, with their ground state (16 atoms, 25 k-points, 510 bands, 100 eV screening cutoff): 3.1 min on 4 vCPUs (Intel Xeon).", "G₀W₀@r²SCAN quasiparticle energies with the basis correction and off-diagonal terms, with their ground state (16 atoms, 25 k-points, 677 bands, 100 eV screening cutoff): 18 min on 4 vCPUs (Intel Xeon).", "r²SCAN+SOC single point with band energies (16 atoms, 32 k-points, with a search for the band edges over many further k-points): 25 s on 16 vCPUs (AMD EPYC).", "r²SCAN single point with band energies (16 atoms, 32 k-points, bands at 1 k-point): 9 s on 4 vCPUs (AMD EPYC).", "Together these used 2.0 vCPU-hours."]}}